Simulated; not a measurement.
{"fragment": "CCCC", "formula": "C4", "face": "Al₃Ti(110)", "about": "Part of a survey of atoms and small clusters of C, B, Si and P, some with N or O, which a precursor or co-reactant might leave in the thermal atomic layer deposition of Al3Ti on itself. The slab was cut from the crystal at rev-vdW-DF2's lattice (a = 3.833, c = 8.610 Å), and is 8.1 Å thick, with its lowest 57% of atoms held and Al outermost. In rev-vdW-DF2 it had the lowest surface energy of 23 endings of 9 low-index faces that aren't polar, each in its smallest cell, at chemical potentials midway between those of the film's equilibria with its two neighbouring solids. In rev-vdW-DF2's tests of this slab with Cl, CO and an adatom, a finer k-mesh than the energies' moved an energy of adsorption by up to 0.03 eV (1.9%), a wider cell (where the site was the same) by 0.007 eV (0.5%), and more held layers by 0.07 eV (4.5%), where the percentages are of those energies' mean size.", "method": "Plane-wave PAW DFT. rev-vdW-DF2 made the structures and vibrations, from starts that learned potentials proposed, and r²SCAN+rVV10, optB88-vdW and RPBE are single points on those structures. optB88-vdW is close kin to rev-vdW-DF2, so their agreement shows little, and RPBE has no dispersion, so it binds large fragments too weakly. A star marks what is adsorbed. Each fragment is alone in its cell on a clean face, where a film that grows is crowded and rough. Energies are electronic, with no zero-point energy unless they say so. The slab is Al66Ti18, with its lowest 48 atoms held, in a cell of 1.40 nm² by 22.5 Å, with a dipole correction. Its k-mesh is 2×2 shifted for structures and 3×3 shifted for energies, which are extrapolated from a Gaussian smearing of 0.2 eV. Each energy had a search for lower electronic states. rev-vdW-DF2's also tested for a magnet, and the other methods have spin only where it found one. Free molecules and solids were relaxed in rev-vdW-DF2 too, in cells and meshes of their own, and each method has one cutoff for them and the slab. Atoms count as bonded within 1.22 times the sum of their covalent radii plus 0.1 Å, and hollows of different stacking aren't told apart. Wavenumbers are with the slab held still, so by the reduced mass the stretch of a bond to one of its atoms is too low, by up to about half where that atom is much the lighter.", "search": "The learned potential PET-MAD relaxed 112 starts, which were made by docking it at random sites. It then tried 64 changes to the lowest. Another learned potential relaxed 144 more starts. DFT relaxed 5 of the proposed structures.", "known_errors": ["Against 9 binding energies of H, O and small molecules on Ru, Rh and Ir, derived from measurements, the mean absolute error was 0.33 eV (29% of the mean size) in rev-vdW-DF2, 0.49 (43%) in r²SCAN+rVV10, 0.33 (29%) in optB88-vdW and 0.29 (25%) in RPBE. In rev-vdW-DF2, all of them were too strong. RPBE's error is mostly that of NH₃ and two alkanes, which it binds too weakly or not at all. In rev-vdW-DF2, 7 differences between them of over 0.2 eV (0.61 on average) were 25% off, and 100% had the right sign. So rev-vdW-DF2 missed our pass mark (0.2 eV and 25%, with differences under 50% off and 85% right in sign). Trends between faces are barely tested. No measured case had a halogen, a precursor or a large ligand, or was on Mo or a compound.", "No measured case had B, Si, P, a bare cluster or a C–C scission, and the error in an energy of formation grows with each atom.", "A random 75 early fragments were searched again, about three times as hard and from another seed. In rev-vdW-DF2 that found a state over 0.1 eV lower (3% of a mean formation energy) in 6 of them, by at most 0.8 eV. The larger ones among them had had about 50 to 65 starts on PET-MAD, where later ones have 112."], "first_starts_that_became_something_else_on_PET-MAD": {"cyclo[CCCC]*": 2, "[C]1[C]2[C][C]12*": 1}, "formation_energy_eV": {"reaction": "4 CH4(g) → CCCC* + 8 H2(g)", "rev-vdW-DF2": 6.86, "r²SCAN+rVV10": 7.85, "optB88-vdW": 6.7, "RPBE": 8.37, "range": "1.67 eV, 22% of their mean size (1.15 eV without RPBE)", "signs": "agree"}, "formation_energy_per_atom_eV": {"rev-vdW-DF2": 1.71, "r²SCAN+rVV10": 1.96, "optB88-vdW": 1.67, "RPBE": 2.09}, "in_rev-vdW-DF2": {"bonded": "C to 2 Al and 1 Ti (×2); C to 1 Al and 1 Ti (×2)", "bonds_to_the_slab_Å": {"C1–Al(s)": [1.97, 2.02], "C1–Ti(s)": [2.15], "C2–Al(s)": [1.99], "C2–Ti(s)": [2.29], "C3–Al(s)": [1.99], "C3–Ti(s)": [2.29], "C4–Al(s)": [1.96, 2.02], "C4–Ti(s)": [2.15]}, "own_bonds_Å": {"C1–C2": 1.41, "C2–C3": 1.45, "C3–C4": 1.41}, "bader_charge_e": -4.61, "bader_charges_e": {"C1": -1.58, "C2": -0.73, "C3": -0.73, "C4": -1.58}, "work_function_eV": {"clean": 4.3, "with_it": 4.31}, "d_band_centre_of_the_bonded_atoms_when_clean_eV": 1.23, "largest_move_of_a_slab_atom_Å": 0.49, "wavenumbers_cm-1": "273 358 374 389 416 472 524 567 739 1015 1171 1201", "poses_and_their_eV_above_it_on_the_structures_mesh": [["C to 2 Al and 1 Ti (×2); C to 1 Al and 1 Ti (×2)", 0.0], ["C to 2 Al and 1 Ti (×2); C to 3 Al; C to 3 Al and 1 Ti", 0.02], ["C to 3 Al and 1 Ti; C to 2 Al; C to 1 Al and 1 Ti; C to 2 Al and 1 Ti", 0.05], ["C to 2 Al and 1 Ti (×2); C to 1 Ti; C to 3 Al and 1 Ti", 0.22], ["C to 2 Al and 1 Ti (×2); C to 1 Ti (×2)", 0.34]], "structure_Å": "C1 0.00 0.00 0.25; C2 0.74 -1.09 0.75; C3 2.19 -1.09 0.75; C4 2.93 0.00 0.25; Ti(s) 1.47 -0.32 -1.29; Al(s) -1.36 -0.38 -1.20; Al(s) 0.06 1.96 0.09; Al(s) -0.03 -2.87 0.31; Al(s) 2.97 -2.86 0.30; Al(s) 4.30 -0.37 -1.20; Al(s) 2.87 1.96 0.09"}, "run_times": ["a search for a fragment's poses with the learned potential PET-MAD (88 atoms): 559 s on 16 vCPUs (AMD EPYC).", "relaxations with a learned potential, and not DFT (88 atoms): 21 s on one shared H100.", "rev-vdW-DF2 relaxation of a slab, 6 runs (84 to 88 atoms): 22 to 139 s each on 16 vCPUs (AMD EPYC, Intel Xeon).", "rev-vdW-DF2 single point on a slab, with a search for lower electronic states, 4 runs (84 to 88 atoms): 23 to 711 s each on 16 vCPUs (AMD EPYC, Intel Xeon).", "r²SCAN+rVV10 single point on a slab, with a search for lower electronic states, 2 runs (84 to 88 atoms): 94 to 110 s each on 16 vCPUs (AMD EPYC).", "optB88-vdW single point on a slab, with a search for lower electronic states, 2 runs (84 to 88 atoms): 33 to 43 s each on 16 vCPUs (AMD EPYC).", "RPBE single point on a slab, with a search for lower electronic states, 2 runs (84 to 88 atoms): 31 to 39 s each on 16 vCPUs (AMD EPYC, Intel Xeon).", "rev-vdW-DF2 force constants of an adsorbate by finite differences in the DFT code (88 atoms): 268 s on 16 vCPUs (AMD EPYC)."]}